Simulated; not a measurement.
{"formula": "YbCl2", "space_group": "Pbca", "property": "relaxed structure and ground state", "method": {"name": "vdW-DF3-opt2", "program": "VASP 6.6.1", "in_general": "The crystal is relaxed with density functional theory in VASP, a plane-wave PAW code, using vdW-DF3-opt2, a nonlocal van der Waals functional, with spin. DFT starts from a learned potential's guess (PET-MAD or PET-OMat) where that lies near the starting structure, and from the starting structure too where the guess goes far. A few collinear magnetic orders are tried wherever a moment survives, and the relaxation keeps the starting symmetry unless such an order lowers it. All this is at 0 K, for perfectly ordered crystals, without zero-point energy, spin–orbit coupling or a Hubbard U. VASP gives the energies, forces and stresses, and our own optimiser moves the atoms and the cell, with the stress corrected for the finite cutoff."}, "caution": "Some of these results are doubtful; see the notes after them.", "values": {"volume_Å3_per_atom": 24.39, "density_g_per_cm3": 5.54, "formation_energy_eV_per_atom": -2.471, "band_gap_eV": 0.91, "least_direct_gap_eV": 0.91, "magnetic_order": "none"}, "structure": {"cell": {"a": 6.61, "b": 12.868, "c": 6.882}, "sites": [["Yb", "8c", 0.2281, 0.1108, 0.0479], ["Cl", "8c", 0.004, 0.0322, 0.7337], ["Cl", "8c", 0.1543, 0.7039, 0.39]], "relaxed_in": "vdW-DF3-opt2", "starting_structure": "a calculated one from the Materials Project", "before_relaxation": {"space_group": "Pbca", "cell": {"a": 6.635, "b": 13.047, "c": 6.851}, "sites": [["Yb", "8c", 0.2323, 0.1123, 0.0446], ["Cl", "8c", 0.0001, 0.0276, 0.7378], ["Cl", "8c", 0.1372, 0.7086, 0.379]]}}, "notes_on_the_results": {"notes": ["Relaxed YbCl₂: space group Pbca, 24 atoms in the primitive cell, 24.39 Å³ per atom, 5.54 g/cm³", "Neighbours: Yb has 7 Cl at 2.73 to 2.86 Å. Cl1 has 4 Yb at 2.81 to 2.86 Å. Cl2 has 3 Yb (1 at 2.73, 1 at 2.75 and 1 at 2.83 Å).", "DFT ends in this structure both from the starting structure and from a learned potential's guess.", "Formation energy: −2.471 eV per atom, from fcc Yb (space group Fm-3m) and Cl₂ molecules.", "Magnetism: no moments survive from a start with parallel spins.", "Band gap (vdW-DF3-opt2): 0.91 eV, direct, at Γ. The valence bands are as high at the zone-boundary point k = (0.5, 0, 0), to within 0.01 eV. But vdW-DF3-opt2 puts ytterbium's filled 4f states too high, so the real gap may be much wider. Here k is in the reciprocal axes of the conventional cell."], "on_the_method": {"caveats": ["The valence bands are as high at the zone-boundary point k = (0.5, 0, 0), to within 0.01 eV. But vdW-DF3-opt2 puts ytterbium's filled 4f states too high, so the real gap may be much wider."]}}, "run_times": {"this_calculation": ["VASP, vdW-DF3-opt2 single point, 5 runs (24 atoms): from 3.1 min (8 k-points, spin-polarised, light settings) to 6.6 min (64 k-points) on 32 vCPUs, summing to 26 min.", "The learned potential PET-OMat, finite-difference Hessian to precondition DFT's relaxation, 2 runs (24 atoms): 11 to 12 s each on 4 vCPUs (Intel Xeon).", "VASP, vdW-DF3-opt2 relaxation, 2 runs (24 atoms): 11 min (8 k-points, 6 steps) and 60 min (18 k-points, 12 steps) on 32 vCPUs.", "VASP, vdW-DF3-opt2 single point with band energies (24 atoms, 48 k-points, bands at 86 k-points): 21 min on 32 vCPUs (Intel Xeon).", "Together these used 63 vCPU-hours."]}}